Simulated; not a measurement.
{"formula": "Nb6AlSb", "space_group": "Pm-3", "property": "Mössbauer parameters", "of": {"nucleus": "121Sb"}, "method": {"name": "r²SCAN", "program": "dft", "known_error": "In our tests its isomer shifts missed 16 measured ones by 0.5 mm/s on average, and its quadrupole couplings missed 83 measured ones of various elements, three of them Sb's, by 10% in the median."}, "notes": ["The parameters are for atoms at rest. Velocities are for the γ ray of 37.13 keV.", "The hyperfine field rests on the calculated magnetic order, leaves out its orbital and dipolar parts, and isn't given as a value. At Sb in Pd₂MnSb it was 15% too large (Phys. Rev. C 13, OSTI 7362589).", "The isomer shift is against InSb, from the density at the nucleus by a straight line that is fitted to the measured shifts of 16 sites. In our tests that line put InSb itself at +0.47 mm/s, and not at zero. How well it ranks similar crystals hasn't been tested.", "The values leave out spin–orbit coupling."], "caution": "The crystal's structure or ground state is in some doubt; see the notes after the results.", "structure": {"cell": {"a": 5.237}, "sites": [["Nb", "6f", 0.2432, 0, 0.5], ["Al", "1a", 0, 0, 0], ["Sb", "1b", 0.5, 0.5, 0.5]], "relaxed_in": "r²SCAN", "starting_structure": "a calculated one from the Materials Project"}, "values": {"sites": {"Sb": {"isomer_shift_mm_per_s": 3.14, "quadrupole_coupling_mm_per_s": 0, "contact_hyperfine_field_T": null}}}, "ground_state": {"method": "r²SCAN", "program": "dft", "energy_above_hull_meV_per_atom": 27, "magnetic_order": "ferromagnetic", "kind_of_order_is_decided_in_this_method": false}, "notes_on_the_results": {"notes": ["At Sb the calculation gives a contact hyperfine field of −2.9 T, counted as positive along the crystal's net spin moment.", "By Löwdin's projections, Sb's valence shell holds 1.35 s and 3.50 p electrons. These counts move charge from anions to cations, so they compare only between sites with like neighbours, and to about 0.03 electron. In a few test crystals an s electron was worth about −19 mm/s of shift, and a p electron +1.", "The remaining notes are on the crystal's structure and ground state.", "The magnetic order is undecided, since the lowest states are too close to rank with confidence. DFT often gives a metal weak moments that the real one lacks, so this one's may not be real."]}, "run_times": {"this_property": ["r²SCAN single point with electric field gradients, 2 runs (8 atoms, spin-polarised): 23 s (1,372 k-points) and 40 s (2,662 k-points) on 16 vCPUs (AMD EPYC).", "r²SCAN single point (8 atoms, 686 k-points, spin-polarised): 41 s on 4 vCPUs (AMD EPYC).", "Together these used 20 vCPU-minutes."]}}